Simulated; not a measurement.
{"formula": "SrMg2PtSi", "space_group": "I4mm", "property": "optical response and colour of a metal", "method": {"name": "r²SCAN", "program": "dft", "known_error": "In our tests on 21 metals, its reflectance near 633 nm missed the measured one by 4 percentage points in the median, but by 19 to 28 in copper, TiN and AuAl₂, and in an earlier test by 38 in VN."}, "notes": ["The spectrum is that of independent particles, without local fields or spin–orbit coupling. The free electrons' damping isn't calculated, but taken as 0.1 eV. The transitions between bands are smeared by 0.1 eV, and their lifetimes, which would smooth peaks and dips, are left out.", "A reflectance is a flat surface's at normal incidence, and the colour is that of its mirror reflection in daylight. They and ε are means over polarisations. The film is free-standing and has that mean ε, and the sunlight is AM1.5G. The sphere is far smaller than the wavelength, and a value for a range is a mean over photon energy.", "The lowest plasmon is taken as the first energy at which ε₁ rises through zero with an ε₂ under 2, or under 5 if that zero is sharp. The strongest peak of energy loss can lie far higher. Over 8 eV ε₁ often grazes zero, so the plasmon can be many eV wide, and another zero could have counted. Its energy hasn't been tested against measurement."], "structure": {"cell": {"a": 4.459, "c": 11.138}, "sites": [["Sr", "2a", 0, 0, 0], ["Mg", "4b", 0, 0.5, 0.2469], ["Pt", "2a", 0, 0, 0.387], ["Si", "2a", 0, 0, 0.5998]], "relaxed_in": "r²SCAN", "starting_structure": "a calculated one from the Open Quantum Materials Database"}, "values": {"unscreened_plasma_energy_of_free_electrons_eV": 4.53, "least_unscreened_plasma_energy_over_polarisations_eV": 3.31, "polarisation_of_plasmon_and_onset": "along c", "lowest_plasmon_eV": 11.41, "interband_onset_eV": null, "reflectance_percent": {"450 nm": 56, "550 nm": 56, "633 nm": 56, "650 nm": 55}, "permittivity_at_633_nm": {"ε1": -2.0, "ε2": 18}, "interband_ε2": {"0.5 eV": 17, "0.75 eV": 13, "1 eV": 14, "1.25 eV": 17, "1.5 eV": 21, "2 eV": 18, "3 eV": 10, "5 eV": 4.1}, "plasmonic_quality_−ε1/ε2_at_633_nm": 0.11, "colour_CIELAB": {"L*": 80, "a*": -2, "b*": 0, "C*": 2}, "sunlight_absorbed_by_an_opaque_piece_percent": 44, "daylight_through_a_10_nm_film_percent": 27, "width_of_hyperbolic_range_eV": 0.0, "absorption_of_a_small_sphere_in_water_um2_per_um3": {"400 to 700 nm": 18, "700 to 1350 nm": 5.3}, "mean_interband_ε2_from_800_to_2500_nm": 16}, "ground_state": {"method": "r²SCAN", "program": "dft", "energy_above_hull_meV_per_atom": 68, "magnetic_order": "none"}, "notes_on_the_results": {"notes": ["The free electrons' plasma energy is 4.53 eV (3.3 across c and 6.3 along c). The plasmon is given for light polarised along c, where the crystal conducts best. With the transitions between bands, the lowest plasmon lies at 11.41 eV, where that polarisation's ε₁ rises through zero and ε₂, with the free electrons' part, is 0.89.", "Up to 8 eV, the mean ε₂ of the transitions between bands has a local peak of 21 at 1.5 eV. For light polarised along c, the ε₂ of the transitions between bands is already over 1 at 0.3 eV, the lowest energy that is looked at, so no onset is given. A clear window, in which it stays under 1 just above the plasmon, is looked for only where the plasmon lies under 5 eV.", "At 633 nm, by axis, ε is 4.8 + 18i across c and −16 + 20i along c. Depending on the polarisation, it reflects 48% across c and 71% along c, a contrast of 23 points.", "The absorption of a small sphere of it in water has no strong, clear peak between 0.5 and 5 eV, but rises to 106 μm² per μm³ by 5 eV. The sphere's plasmon needs ε₁ near −3.5 and a small ε₂.", "From 0.74 eV to 2.44 eV, ε₁ is negative for one polarisation and positive for another, and that is the widest of several such stretches. But to count as hyperbolic it has to be larger in size than ε₂ in both, and no such range is 0.05 eV wide. Within that stretch it comes nearest at 1.14 eV, where ε is 9.7 + 14i across c and −14 + 20i along c."]}, "run_times": {"this_property": ["r²SCAN single point with independent-particle optics (5 atoms, 512 k-points, 70 bands, k·p interpolation between the k-points): 52 s on 4 vCPUs (AMD EPYC)."]}}